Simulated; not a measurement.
{"formula": "FeNi3B2", "space_group": "Fmm2", "property": "optical response and colour of a metal", "method": {"name": "r²SCAN", "program": "dft", "known_error": "In our tests on 21 metals, its reflectance near 633 nm missed the measured one by 4 percentage points in the median, but by 19 to 28 in copper, TiN and AuAl₂, and in an earlier test by 38 in VN."}, "notes": ["The spectrum is that of independent particles, without local fields or spin–orbit coupling. The free electrons' damping isn't calculated, but taken as 0.1 eV. The transitions between bands are smeared by 0.1 eV, and their lifetimes, which would smooth peaks and dips, are left out.", "A reflectance is a flat surface's at normal incidence, and the colour is that of its mirror reflection in daylight. They and ε are means over polarisations. The film is free-standing and has that mean ε, and the sunlight is AM1.5G. The sphere is far smaller than the wavelength, and a value for a range is a mean over photon energy.", "These are the figures of the magnetic order that is given, and can change much with that order. The plasma energy and colour can be far off if the moments are false.", "The lowest plasmon is taken as the first energy at which ε₁ rises through zero with an ε₂ under 2, or under 5 if that zero is sharp. The strongest peak of energy loss can lie far higher. Over 8 eV ε₁ often grazes zero, so the plasmon can be many eV wide, and another zero could have counted. Its energy hasn't been tested against measurement.", "The remaining notes are on the crystal's structure and ground state.", "r²SCAN puts the magnetic metals Cr, Fe and Co too low in energy beside many of their compounds, so one that has been made can seem unstable, most of all where that element is among its competing phases.", "r²SCAN can give a metal moments that are too large, or that the real one lacks, and can choose the wrong order."], "caution": "The crystal's structure or ground state is in some doubt; see the notes after the results.", "structure": {"cell": {"a": 4.16, "b": 7.195, "c": 7.001}, "sites": [["Fe", "4a", 0, 0, 0], ["Ni", "4a", 0, 0, 0.3314], ["Ni", "8c", 0, 0.1666, 0.6638], ["B", "8b", 0.25, 0.25, 0.4129]], "relaxed_in": "r²SCAN", "starting_structure": "a calculated one from the Open Quantum Materials Database"}, "values": {"unscreened_plasma_energy_of_free_electrons_eV": 4.14, "least_unscreened_plasma_energy_over_polarisations_eV": 3.94, "polarisation_of_plasmon_and_onset": "along b", "lowest_plasmon_eV": 23.34, "interband_onset_eV": null, "reflectance_percent": {"450 nm": 56, "550 nm": 55, "633 nm": 54, "650 nm": 55}, "permittivity_at_633_nm": {"ε1": 1.1, "ε2": 22}, "interband_ε2": {"0.5 eV": 70, "0.75 eV": 47, "1 eV": 34, "1.25 eV": 27, "1.5 eV": 26, "2 eV": 22, "3 eV": 13, "5 eV": 8.0}, "colour_CIELAB": {"L*": 79, "a*": 1, "b*": -1, "C*": 1}, "sunlight_absorbed_by_an_opaque_piece_percent": 41, "daylight_through_a_10_nm_film_percent": 21, "width_of_hyperbolic_range_eV": 0.0, "absorption_of_a_small_sphere_in_water_um2_per_um3": {"400 to 700 nm": 14, "700 to 1350 nm": 5.3}, "mean_interband_ε2_from_800_to_2500_nm": 38}, "ground_state": {"method": "r²SCAN", "program": "dft", "energy_above_hull_meV_per_atom": 49, "magnetic_order": "ferromagnetic", "kind_of_order_is_decided_in_this_method": false}, "notes_on_the_results": {"notes": ["The free electrons' plasma energy is 4.14 eV (3.9 along a, 4.5 along b and 4.0 along c). The plasmon is given for light polarised along b, where the crystal conducts best. That polarisation's ε₁ first rises through zero at 1.96 eV, but with an ε₂ of 21 that is too damped to count as a plasmon. The lowest zero that is sharp, or has little loss, is the plasmon at 23.34 eV.", "For light polarised along b, the ε₂ of the transitions between bands is already over 1 at 0.3 eV, the lowest energy that is looked at, so no onset is given. A clear window, in which it stays under 1 just above the plasmon, is looked for only where the plasmon lies under 5 eV.", "At 633 nm, depending on the polarisation, it reflects 51% along a, 55% along b and 57% along c, a contrast of 6 points.", "The absorption of a small sphere of it in water has no strong, clear peak between 0.5 and 5 eV, but rises to 53 μm² per μm³ by 5 eV. The sphere's plasmon needs ε₁ near −3.5 and a small ε₂.", "From 3.90 eV to 6.98 eV, ε₁ is negative for one polarisation and positive for another, and that is the widest of several such stretches. But to count as hyperbolic it has to be larger in size than ε₂ in both, and no such range is 0.05 eV wide. Within that stretch it comes nearest at 6.14 eV, where ε is 2.1 + 6.6i along a, −1.6 + 6.3i along b and −2.0 + 6.3i along c.", "The remaining notes are on the crystal's structure and ground state.", "The magnetic order is undecided, since the lowest states are too close to rank with confidence."]}, "run_times": {"this_property": ["r²SCAN single point with independent-particle optics (6 atoms, 12×12×12 k-mesh, 81 bands, k·p interpolation between the k-points, spin-polarised): 2.4 min on 4 vCPUs (AMD EPYC)."]}}